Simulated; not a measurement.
{"formula": "SiC", "space_group": "F-43m", "property": "point defect", "of": {"defect": "In on Si's site"}, "method": {"name": "DD-RSH-CAM supercell at one k-point, with the atoms relaxed from where r²SCAN left them after a search in PBEsol, and corrected for its size, with r²SCAN's changes of energy in a larger supercell of 144 atoms", "program": "VASP 6.6.1, with our DFT code for the band gap and the permittivities, and pydefect 0.10.1 for the correction", "known_error": "Four deep acceptors' levels were 0.4 to 1.2 eV deeper than measured; those tests had no larger supercell and no relaxation in the hybrid. This method failed a later check on impurities of many sorts, though it would have passed without the cases in Ge. It missed 6 of 24 measured levels, and we allowed at most a fifth. With each missed one put at a band edge, it was off by 19% of the gap on average, and a guess of mid-gap by 28%. That leaves out 82 more, which it hadn't settled or hadn't been run for. Of the 17 in hosts other than Ge it missed 3, and was off by 14%, against that guess's 25%."}, "notes": ["Charges from +1 to −1 were calculated, in a supercell of 72 atoms whose images lie 9.7 Å apart. There, at one mean-value k-point, away from Γ, VASP relaxed nine defect structures with PBEsol, and then, with r²SCAN, the best at each charge that the defect held. A relaxation stops, often at its first step in the second functional, once it is predicted to gain under 4 meV more in the first or 8 meV in the second, and that gain is counted. One that runs out of steps may have up to 50 meV left. The size correction (after Kumagai and Oba) uses a static permittivity of 9.8.", "The remaining notes are on the crystal's structure and ground state.", "The gap in r²SCAN is typically 20 to 30% too narrow, by our tests."], "caution": "Some of these results are doubtful; see the notes after them.", "structure": {"cell": {"a": 4.356}, "sites": [["Si", "4a", 0, 0, 0], ["C", "4c", 0.25, 0.25, 0.25]], "relaxed_in": "r²SCAN", "starting_structure": "a measured one from the Crystallography Open Database"}, "values": {"stable_charges": null, "transition_levels": null}, "ground_state": {"method": "r²SCAN", "program": "our DFT code", "energy_above_hull_meV_per_atom": 0, "magnetic_order": "none"}, "notes_on_the_results": {"notes": ["VASP then relaxed the perfect cell and four of the defect's structures in DD-RSH-CAM, on the same lattice. The perfect cell's atoms hardly moved. The valence-band top is the perfect cell's highest level, moved by r²SCAN's step from its k-point to the true top, and the gap of 2.5 eV is DD-RSH-CAM's by our DFT code. DD-RSH-CAM's share of exact exchange falls from 100% at short range to 15% at long range, which is the inverse of the crystal's electronic permittivity, and is half way between at 0.3 Å.", "With r²SCAN, VASP also relaxed the states that are stable or nearly so in a larger supercell, of 144 atoms whose images lie 12.7 Å apart, and corrected them likewise. That changed their energies by −0.09 eV at 0 and −0.03 eV at −1. DD-RSH-CAM wasn't run in that cell, and its energies at those charges are given the same changes.", "Its levels in DD-RSH-CAM aren't settled, since at a charge of 0 a carrier has a wide orbital, which in so small a cell gains up to 0.3 eV too much by exchange with itself.", "Counting from the valence-band top, the study from r²SCAN's energies, in HSE06's gap of 2.2 eV, has (0/−1) at 0.59 eV. That puts (0/−1) 1.64 eV below HSE06's conduction-band bottom. That study's energy at a charge of 0 isn't plain r²SCAN's, whose self-interaction tends to spread a carrier. The trapped hole's energy is taken from its orbital, as calculated in the same structure without that carrier.", "These further numbers aren't settled. A state at a charge of +1 isn't counted, since a carrier is held only weakly or loosely, and a distortion that wasn't calculated might trap it. If it is counted, then by DD-RSH-CAM's own states, at +1, 0 and −1, (+1/0) lies 0.07 eV above the valence-band top, and (0/−1) lies 0.81 eV above the valence-band top. The energy of so spread a hole depends on the cell. At its one k-point, the perfect crystal's highest filled level lies 0.10 eV below the valence-band top, and the hole gains up to 0.31 eV by exchange with itself.", "The functionals r²SCAN and HSE06 agree that this defect can turn negative (an acceptor level), and that it is stable at a charge of 0 and −1. A level counts here however deep it is, and needn't dope the crystal. Further charges may be stable in each. The defect has no settled list of charges in DD-RSH-CAM. The one level that can be compared is (0/−1): r²SCAN and HSE06 put it 26% and 28% of the way up their gaps, and differ by 2% of the gap. Levels that aren't settled in DD-RSH-CAM are left out of this comparison, and the functionals may differ more on those. These results aren't independent: each hybrid starts from r²SCAN's structures and spins and tries no other charge, and r²SCAN takes HSE06's band edges.", "Across a series of dopants on Si's site in this crystal, r²SCAN, HSE06 and DD-RSH-CAM mostly agree on the trend of the levels that all three give as values. Among 16 dopants, 63 pairs of those levels have the same charges and lie at least 5% of the gap apart in some functional, and all three put 58 of these pairs in the same order. That leaves out any level that one of them doesn't settle, on which they may agree less. On whether a dopant can turn positive, negative, both or neither anywhere in the gap, they agree for 14 of the 20 whose stable charges all three give."]}, "run_times": {"this_property": ["Our DFT code, r²SCAN DFPT permittivity and Born charges with their ground state (2 atoms, 432 k-points, further k-points of its own for the field's response): 5 s on 4 vCPUs (Intel Xeon Platinum 8488C).", "Our DFT code, RPA@r²SCAN dielectric matrix at one q-point with its ground state (2 atoms, 16 k-points, 186 empty bands, 150 eV screening cutoff): 2 s on 4 vCPUs (Intel Xeon).", "Our DFT code, DD-RSH-CAM single point (2 atoms, 432 k-points): 3 s on 16 vCPUs (AMD EPYC).", "Our DFT code, DD-RSH-CAM's screened stand-in single point with band energies (2 atoms, 432 k-points, bands at 1 k-point): 5 s on 16 vCPUs (AMD EPYC).", "Our DFT code, r²SCAN single point (2 atoms, 432 k-points): 3 s on 4 vCPUs (AMD EPYC).", "Our DFT code, HSE06 single point with band energies (2 atoms, 432 k-points, bands at 1 k-point): 4 s on 16 vCPUs (AMD EPYC).", "Our DFT code, r²SCAN single point with band energies (2 atoms, 10×10×10 k-mesh, bands at 4 k-points): 3 s on 4 vCPUs (AMD EPYC).", "Our DFT code, r²SCAN DFPT Γ-point phonons, permittivity and Born charges with their ground state (2 atoms, 432 k-points, further k-points of its own for the field's response): 5 s on 4 vCPUs (AMD EPYC).", "pydefect, finite-size charge corrections, 17 runs: 1 to 3 s each on 4 vCPUs, summing to 37 s.", "Its runs, timed or not, include those on the perfect crystal, and the semilocal search for the defect's structures."]}}